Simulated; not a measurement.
{"formula": "KAlSiO4", "space_group": "P6_3", "property": "electric field gradients and quadrupole couplings", "method": {"name": "r²SCAN", "program": "dft", "known_error": "In our tests on 74 crystals, 83 quadrupole couplings of various elements lay typically 10% from the measured ones, and within 25% four times in five, though small ones can be far off."}, "notes": ["The gradients are for atoms at rest. Vzz is the tensor's principal value of largest size. A coupling is the size of eQVzz/h, for the isotope's tabulated quadrupole moment Q (Stone, IAEA, INDC(NDS)-0833, 2021). A site's number counts its element's sites in the structure's order.", "The remaining notes are on the crystal's structure and ground state.", "The gap in r²SCAN is typically 20 to 30% too narrow, by our tests."], "values": {"sites": {"K": {"Vzz_1e21_V_per_m2": -1.17, "asymmetry": 0.0, "isotope": "39K", "quadrupole_coupling_size_MHz": 1.71, "highest_NQR_line_MHz": 0.856}, "Al": {"Vzz_1e21_V_per_m2": 0.4, "asymmetry": 0.0, "Vzz_axis": "along c (towards a neighbouring O)", "isotope": "27Al", "quadrupole_coupling_size_MHz": 1.41, "highest_NQR_line_MHz": 0.422}, "Si": {"Vzz_1e21_V_per_m2": 0.4, "asymmetry": 0.0}, "O1": {"Vzz_1e21_V_per_m2": 6.66, "asymmetry": 0.0, "isotope": "17O", "quadrupole_coupling_size_MHz": 4.12, "highest_NQR_line_MHz": 1.24}, "O2": {"Vzz_1e21_V_per_m2": 6.04, "asymmetry": 0.23, "isotope": "17O", "quadrupole_coupling_size_MHz": 3.74, "highest_NQR_line_MHz": 1.11}}}, "structure": {"cell": {"a": 5.147, "c": 8.777}, "sites": [["K", "2a", 0, 0, 0], ["Al", "2b", "1/3", "2/3", 0.1929], ["Si", "2b", "1/3", "2/3", 0.8108], ["O", "2b", "1/3", "2/3", 0.9951], ["O", "6c", 0.0149, 0.6239, 0.7527]], "relaxed_in": "r²SCAN", "starting_structure": "a calculated one from the Materials Project"}, "ground_state": {"method": "r²SCAN", "program": "dft", "energy_above_hull_meV_per_atom": 0, "magnetic_order": "none"}, "notes_on_the_results": {"notes": ["By Löwdin's projections, Al's p orbital along the axis of Vzz holds 0.41 electrons, and the two across it 0.41 each on average. These counts move charge from anions to cations, so they compare only between sites with like neighbours, and to about 0.03 electron. In our tests an imbalance of under 0.2 electron followed the gradient poorly."]}, "run_times": {"this_property": ["r²SCAN single point with electric field gradients (14 atoms, 245 k-points): 11 s on 4 vCPUs (AMD EPYC).", "r²SCAN single point (14 atoms, 245 k-points): 14 s on 4 vCPUs (AMD EPYC).", "Together these used 1.7 vCPU-minutes."]}}